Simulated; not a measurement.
{"material": "amorphous Hf₀.₉Lu₀.₁O₁.₉₅ on monolayer MoTe₂", "family": "amorphous insulators on monolayer channels", "design": {"channel": "MoTe2", "host": "Hf", "guest": "Lu", "share": 0.1, "nitrogen": 0}, "what": "one periodic stack of amorphous Hf₀.₉Lu₀.₁O₁.₉₅ and monolayer MoTe₂, with two interfaces", "formula": "Hf41Lu4Mo12H8O92Te24", "method": "A stack is periodic, with one perfect trigonal prismatic sheet of 12 formula units between the two faces of a film of the insulator. The film was melted and quenched alone by the learned potential PET-MAD, with every mass set to 25 u, and four hydrogens on each face, which extra anions balance (two H₂O in an oxide). Restraints kept it within 21 Å, the anions apart, and each hydrogen on an anion near its face. That potential, with D3's dispersion, laid the sheet on the film and set the stack's height. Then r²SCAN+rVV10 relaxed its atoms for up to about eight steps at Γ, and r²SCAN at one other k-point lined up the sheet and the film's middle by the potentials at their atoms. The insulator's edges are medians over 6 cells of the glass alone, which PET-MAD quenched and r²SCAN relaxed. They are from PBE0 with 1/ε∞ of exact exchange, in one snapshot of PET-MAD's zero-point and 300 K vibrations. The sheet is cut from the 2H crystal, as r²SCAN+rVV10 relaxes that. Its edges are the free sheet's in HSE06, each moved as spin–orbit coupling moves r²SCAN's. The code is our DFT code, but for the crystal, the spin–orbit shifts and the glass's ε∞, which are VASP's.", "check_against_measurements": {"summary": "This method failed its check, against 20 barriers for holes by photoemission on MoS₂ and WS₂ of one or more layers. A change of insulator was 1.31 eV off (root mean square), where 0.5 was allowed and predicting no change gives 1.28. The values were 1.0 eV off, and the worst, one each of TiO₂ and ZnO, 2.5 eV. Three changes of channel on silica were 0.95 eV off, against 0.57. Six conduction edges by internal photoemission were from 0.4 eV too low to 1.4 eV too high. These figures are from before hydrogen was tethered to the anions in the melt. The channel's gap, which the barrier for electrons subtracts, is unchecked, as are the density, the permittivity and the bonds.", "properties": {}}, "caveats": ["The barriers rest on the dipoles of the film's faces, which the potential and the assumed amount of hydrogen set, and the standard errors leave that out. The potential feels no long-range field, and nothing keeps a film unpolarised. So a stack's barriers are for the film's middle, between faces whose own can differ by 2 eV. An insulator that is grown on a sheet may meet it quite differently, and its screening of the sheet's gap isn't included.", "A stack has a gap if r²SCAN gives it over 0.3 eV at its one k-point. The others are averaged in, and the mean is unsound if they are the majority.", "By our own rule, a cell is partly crystallised if its cations' strongest Bragg peak is over half a perfect crystal's. Glassy ones have 0.15 to 0.4 of it, and some lie between.", "The hybrid's gaps of these glasses can miss those of real films by about 2 eV either way. Silica's is 9.9 eV against a measured 8.9 (Afanas'ev and Stesmans, 2000).", "The quick quench leaves defects in some films, such as molecules of water, or silicon with under four anions."], "this_stack": {"electron_barrier_ev": 1.931, "hole_barrier_ev": 2.886, "r2scan_gap_at_one_k_point_ev": 1.517}, "mean_of_all_stacks": {"electron_barrier_ev": 1.745, "hole_barrier_ev": 3.071, "percent_with_a_gap": 100.0}, "partly_crystallised": false, "strongest_bragg_peak_of_the_cations": 0.239, "closest_pair_across_without_hydrogen": {"atoms": "Te–O", "angstrom": 2.95}, "hydrogens_on_no_anion": 0, "oxygens_with_two_or_more_hydrogens": 0, "quench_ps": 13.8, "structure_from_learned_potential": {"lattice_angstrom": [[12.271, 0.0, 0.0], [-6.135, 10.627, 0.0], [0.0, 0.0, 25.646]], "sites_fractional": [["Mo", 0.1622, 0.6527, 0.0597], ["Te", 0.8315, 0.323, 0.9868], ["Te", 0.8308, 0.3221, 0.1267], ["Mo", 0.3314, 0.988, 0.0581], ["Te", 0.9991, 0.6556, 0.9878], ["Te", 0.9955, 0.6554, 0.1283], ["Mo", 0.1647, 0.1552, 0.0569], ["Te", 0.8317, 0.8214, 0.9867], ["Te", 0.831, 0.8232, 0.1271], ["Mo", 0.3311, 0.4882, 0.0579], ["Te", 0.9988, 0.1555, 0.9862], ["Te", 0.9974, 0.1544, 0.1266], ["Mo", 0.498, 0.8198, 0.0587], ["Te", 0.1645, 0.4891, 0.9881], ["Te", 0.163, 0.4855, 0.1283], ["Mo", 0.4973, 0.3218, 0.057], ["Te", 0.1654, 0.9876, 0.9873], ["Te", 0.1645, 0.9889, 0.1273], ["Mo", 0.6649, 0.6558, 0.0573], ["Te", 0.331, 0.3224, 0.9869], ["Te", 0.3308, 0.321, 0.1271], ["Mo", 0.8323, 0.9887, 0.0562], ["Te", 0.4974, 0.6545, 0.9876], ["Te", 0.4984, 0.654, 0.1282], ["Mo", 0.6642, 0.1568, 0.0564], ["Te", 0.3293, 0.8162, 0.991], ["Te", 0.3315, 0.8216, 0.1286], ["Mo", 0.8312, 0.4894, 0.0573], ["Te", 0.4958, 0.1541, 0.9869], ["Te", 0.4986, 0.1561, 0.1271], ["Mo", 0.9978, 0.8222, 0.0575], ["Te", 0.6644, 0.4888, 0.9871], ["Te", 0.6641, 0.4886, 0.127], ["Mo", 0.9973, 0.321, 0.0571], ["Te", 0.6625, 0.9868, 0.9872], ["Te", 0.6658, 0.991, 0.1254], ["O", 0.7836, 0.8171, 0.6614], ["O", 0.5083, 0.151, 0.4841], ["Hf", 0.9498, 0.1477, 0.7695], ["Hf", 0.1251, 0.7225, 0.7467], ["O", 0.3038, 0.3791, 0.7376], ["Hf", 0.9357, 0.8642, 0.3754], ["O", 0.8273, 0.3662, 0.477], ["O", 0.5537, 0.8887, 0.7169], ["O", 0.0983, 0.4686, 0.4973], ["O", 0.0273, 0.5071, 0.735], ["Hf", 0.8402, 0.0628, 0.4398], ["Hf", 0.1554, 0.0689, 0.5828], ["Hf", 0.3977, 0.717, 0.7426], ["O", 0.8721, 0.05, 0.7023], ["Hf", 0.8203, 0.5182, 0.4355], ["Lu", 0.4738, 0.997, 0.7608], ["O", 0.7499, 0.424, 0.7824], ["O", 0.368, 0.1906, 0.7485], ["O", 0.7578, 0.9913, 0.7882], ["O", 0.6742, 0.2294, 0.5681], ["O", 0.1654, 0.4439, 0.4013], ["O", 0.1074, 0.7188, 0.4831], ["O", 0.3238, 0.2175, 0.4314], ["O", 0.0664, 0.2785, 0.7069], ["O", 0.1002, 0.046, 0.3707], ["Hf", 0.3102, 0.5237, 0.4475], ["O", 0.6133, 0.8654, 0.5632], ["Hf", 0.6587, 0.1847, 0.4351], ["O", 0.5589, 0.053, 0.3844], ["O", 0.6102, 0.6228, 0.5929], ["O", 0.6688, 0.8687, 0.4451], ["O", 0.1399, 0.1639, 0.5182], ["Hf", 0.2724, 0.0025, 0.8465], ["Hf", 0.3319, 0.8823, 0.6286], ["Hf", 0.9243, 0.1902, 0.6451], ["O", 0.447, 0.8343, 0.8073], ["O", 0.5741, 0.4476, 0.7335], ["O", 0.7243, 0.3614, 0.669], ["Hf", 0.4893, 0.5221, 0.779], ["O", 0.7432, 0.9872, 0.2495], ["O", 0.3395, 0.9191, 0.8922], ["O", 0.7055, 0.0786, 0.4884], ["O", 0.9804, 0.5397, 0.4027], ["Hf", 0.6926, 0.0672, 0.5706], ["O", 0.1907, 0.4393, 0.6021], ["O", 0.7934, 0.6129, 0.6921], ["O", 0.8716, 0.2517, 0.7693], ["O", 0.1398, 0.9586, 0.5134], ["O", 0.2071, 0.9444, 0.6299], ["O", 0.9639, 0.6994, 0.7829], ["O", 0.5106, 0.0089, 0.6014], ["O", 0.2123, 0.6473, 0.7851], ["O", 0.4705, 0.1218, 0.8235], ["Lu", 0.9679, 0.7789, 0.5166], ["Hf", 0.173, 0.4582, 0.7655], ["O", 0.2725, 0.7792, 0.3696], ["Hf", 0.5914, 0.1733, 0.6578], ["O", 0.0499, 0.676, 0.6711], ["Hf", 0.1142, 0.7534, 0.4028], ["Hf", 0.6106, 0.68, 0.4233], ["O", 0.0499, 0.8122, 0.3458], ["O", 0.8487, 0.5669, 0.5087], ["Hf", 0.4474, 0.8654, 0.3871], ["Hf", 0.2416, 0.0404, 0.7036], ["O", 0.9389, 0.3646, 0.6575], ["Hf", 0.9945, 0.3811, 0.4316], ["O", 0.6873, 0.4363, 0.5736], ["O", 0.6159, 0.1904, 0.7377], ["O", 0.2509, 0.5434, 0.6967], ["O", 0.8174, 0.8033, 0.7662], ["O", 0.3516, 0.5629, 0.7967], ["Hf", 0.3283, 0.9841, 0.4964], ["O", 0.512, 0.3945, 0.5113], ["Hf", 0.9343, 0.757, 0.6558], ["Hf", 0.7117, 0.8668, 0.7242], ["O", 0.3392, 0.6557, 0.5113], ["Hf", 0.74, 0.9025, 0.3127], ["O", 0.4994, 0.2582, 0.6291], ["O", 0.7321, 0.76, 0.3633], ["O", 0.6732, 0.56, 0.4441], ["Hf", 0.0999, 0.5378, 0.6524], ["O", 0.9236, 0.7274, 0.4282], ["O", 0.2487, 0.1468, 0.861], ["Hf", 0.8371, 0.3664, 0.7281], ["O", 0.2248, 0.9479, 0.4295], ["O", 0.5446, 0.8414, 0.321], ["O", 0.0876, 0.8915, 0.8506], ["O", 0.9566, 0.0256, 0.8305], ["O", 0.7867, 0.7714, 0.5137], ["O", 0.911, 0.2691, 0.5649], ["O", 0.2551, 0.9246, 0.773], ["O", 0.9932, 0.2249, 0.4676], ["O", 0.4324, 0.8958, 0.4647], ["Hf", 0.1764, 0.6501, 0.5362], ["O", 0.9531, 0.9751, 0.4442], ["Hf", 0.6838, 0.5811, 0.5321], ["O", 0.1172, 0.2924, 0.8084], ["O", 0.2507, 0.6867, 0.611], ["Hf", 0.8427, 0.4012, 0.5563], ["Hf", 0.0949, 0.3034, 0.5379], ["O", 0.4059, 0.4263, 0.63], ["Hf", 0.5222, 0.2558, 0.5527], ["O", 0.0819, 0.2022, 0.6069], ["Hf", 0.7786, 0.8449, 0.5856], ["O", 0.7337, 0.1314, 0.6472], ["O", 0.4414, 0.3594, 0.821], ["O", 0.8526, 0.684, 0.5883], ["O", 0.8398, 0.0201, 0.3644], ["Hf", 0.7734, 0.6016, 0.7701], ["O", 0.3386, 0.1189, 0.5504], ["O", 0.5499, 0.6829, 0.7328], ["O", 0.2842, 0.4132, 0.5085], ["O", 0.41, 0.0344, 0.6864], ["O", 0.4476, 0.4948, 0.4099], ["Hf", 0.2559, 0.2412, 0.7975], ["O", 0.3007, 0.7926, 0.7032], ["Lu", 0.6123, 0.4648, 0.6508], ["Hf", 0.9997, 0.8966, 0.7878], ["O", 0.0613, 0.8784, 0.7129], ["Hf", 0.152, 0.0764, 0.4518], ["O", 0.834, 0.0304, 0.5884], ["O", 0.2887, 0.8519, 0.549], ["O", 0.9806, 0.9164, 0.5931], ["O", 0.2316, 0.1638, 0.6545], ["O", 0.6474, 0.3475, 0.413], ["O", 0.5347, 0.6406, 0.4989], ["Lu", 0.4004, 0.5416, 0.5704], ["O", 0.8883, 0.8747, 0.2934], ["Hf", 0.2356, 0.3352, 0.6615], ["O", 0.1246, 0.0805, 0.759], ["Hf", 0.5421, 0.2862, 0.7829], ["O", 0.4485, 0.7055, 0.4162], ["O", 0.015, 0.5427, 0.5802], ["O", 0.6475, 0.5986, 0.8182], ["Hf", 0.5213, 0.8092, 0.4966], ["Hf", 0.4912, 0.3644, 0.4355], ["O", 0.8301, 0.218, 0.4046], ["H", 0.9535, 0.9232, 0.2686], ["H", 0.5231, 0.8655, 0.2883], ["H", 0.7423, 0.0188, 0.2154], ["H", 0.1655, 0.046, 0.3498], ["H", 0.383, 0.7977, 0.834], ["H", 0.0245, 0.0627, 0.8557], ["H", 0.7589, 0.9567, 0.8218], ["H", 0.43, 0.9631, 0.8931]]}, "structure_after_r2scan": {"lattice_angstrom": [[12.271, 0.0, 0.0], [-6.135, 10.627, 0.0], [0.0, 0.0, 25.646]], "sites_fractional": [["Mo", 0.2223, 0.6382, 0.0451], ["Te", 0.8899, 0.3028, 0.9729], ["Te", 0.8894, 0.3036, 0.1149], ["Mo", 0.394, 0.9682, 0.0453], ["Te", 0.0574, 0.6367, 0.9731], ["Te", 0.055, 0.6352, 0.1152], ["Mo", 0.2235, 0.1437, 0.0456], ["Te", 0.8895, 0.8021, 0.973], ["Te", 0.8896, 0.802, 0.1153], ["Mo", 0.394, 0.47, 0.0452], ["Te", 0.0571, 0.1366, 0.9736], ["Te", 0.0556, 0.1369, 0.116], ["Mo", 0.5546, 0.7972, 0.0461], ["Te", 0.2234, 0.4692, 0.9758], ["Te", 0.2221, 0.4683, 0.1136], ["Mo", 0.5521, 0.2988, 0.0444], ["Te", 0.2237, 0.9734, 0.979], ["Te", 0.2227, 0.9698, 0.1133], ["Mo", 0.7228, 0.6389, 0.0444], ["Te", 0.3896, 0.3042, 0.9735], ["Te", 0.3913, 0.3043, 0.1161], ["Mo", 0.8951, 0.9694, 0.0445], ["Te", 0.5563, 0.6357, 0.9736], ["Te", 0.5578, 0.6347, 0.1164], ["Mo", 0.7236, 0.1405, 0.0441], ["Te", 0.3925, 0.7998, 0.9759], ["Te", 0.3897, 0.8012, 0.1162], ["Mo", 0.8928, 0.4695, 0.0438], ["Te", 0.5553, 0.1343, 0.9738], ["Te", 0.557, 0.1362, 0.1153], ["Mo", 0.0519, 0.7984, 0.0444], ["Te", 0.7218, 0.4686, 0.975], ["Te", 0.723, 0.4687, 0.1128], ["Mo", 0.0522, 0.2989, 0.0444], ["Te", 0.7231, 0.968, 0.9761], ["Te", 0.7255, 0.9712, 0.1121], ["O", 0.766, 0.8234, 0.6641], ["O", 0.4944, 0.1562, 0.4886], ["Hf", 0.936, 0.1538, 0.7724], ["Hf", 0.1107, 0.729, 0.7508], ["O", 0.2905, 0.3843, 0.7409], ["Hf", 0.9204, 0.869, 0.3786], ["O", 0.8158, 0.3738, 0.4796], ["O", 0.5377, 0.8939, 0.7184], ["O", 0.0973, 0.481, 0.4957], ["O", 0.013, 0.5155, 0.7385], ["Hf", 0.824, 0.0698, 0.4406], ["Hf", 0.1416, 0.077, 0.5873], ["Hf", 0.3814, 0.7208, 0.7455], ["O", 0.8575, 0.0568, 0.705], ["Hf", 0.8055, 0.5255, 0.4384], ["Lu", 0.4582, 0.0016, 0.7649], ["O", 0.736, 0.4305, 0.786], ["O", 0.3558, 0.1972, 0.7515], ["O", 0.743, 0.9986, 0.7906], ["O", 0.6614, 0.2372, 0.5705], ["O", 0.145, 0.4444, 0.4], ["O", 0.0978, 0.7248, 0.4868], ["O", 0.3093, 0.2215, 0.4372], ["O", 0.0532, 0.2831, 0.7101], ["O", 0.086, 0.0513, 0.3739], ["Hf", 0.2823, 0.5253, 0.4498], ["O", 0.6044, 0.875, 0.5664], ["Hf", 0.6438, 0.1919, 0.4389], ["O", 0.5431, 0.0581, 0.3895], ["O", 0.5987, 0.6259, 0.5967], ["O", 0.6457, 0.8733, 0.4451], ["O", 0.1204, 0.1665, 0.5219], ["Hf", 0.2557, 0.0012, 0.8512], ["Hf", 0.3192, 0.8901, 0.6325], ["Hf", 0.9118, 0.1976, 0.6486], ["O", 0.4372, 0.8383, 0.8091], ["O", 0.5608, 0.4542, 0.7372], ["O", 0.7118, 0.3676, 0.6724], ["Hf", 0.4741, 0.5275, 0.7824], ["O", 0.7106, 0.964, 0.2483], ["O", 0.319, 0.8967, 0.8854], ["O", 0.6937, 0.0867, 0.491], ["O", 0.9658, 0.5477, 0.4055], ["Hf", 0.6801, 0.0757, 0.5734], ["O", 0.185, 0.4478, 0.6018], ["O", 0.7777, 0.6196, 0.6953], ["O", 0.8622, 0.2618, 0.7727], ["O", 0.1255, 0.9655, 0.5179], ["O", 0.1946, 0.952, 0.6337], ["O", 0.9478, 0.7045, 0.7857], ["O", 0.4976, 0.0166, 0.604], ["O", 0.1996, 0.6538, 0.7879], ["O", 0.454, 0.1265, 0.8275], ["Lu", 0.9584, 0.7832, 0.5208], ["Hf", 0.1565, 0.4625, 0.7689], ["O", 0.2596, 0.7855, 0.3747], ["Hf", 0.5787, 0.1794, 0.6619], ["O", 0.0339, 0.6819, 0.6743], ["Hf", 0.0998, 0.759, 0.4064], ["Hf", 0.5875, 0.6809, 0.425], ["O", 0.035, 0.8172, 0.3495], ["O", 0.8362, 0.5724, 0.5114], ["Hf", 0.4338, 0.8703, 0.3928], ["Hf", 0.2281, 0.0476, 0.7071], ["O", 0.9281, 0.3722, 0.6609], ["Hf", 0.9782, 0.3863, 0.4328], ["O", 0.6743, 0.4432, 0.5761], ["O", 0.6025, 0.1963, 0.7415], ["O", 0.2325, 0.5429, 0.6989], ["O", 0.8019, 0.8098, 0.7687], ["O", 0.3351, 0.5669, 0.7992], ["Hf", 0.3133, 0.9901, 0.5005], ["O", 0.4954, 0.404, 0.5165], ["Hf", 0.9197, 0.7639, 0.6598], ["Hf", 0.6954, 0.8724, 0.727], ["O", 0.3299, 0.6583, 0.518], ["Hf", 0.7213, 0.9006, 0.3151], ["O", 0.4864, 0.2631, 0.6325], ["O", 0.717, 0.7629, 0.3672], ["O", 0.6588, 0.568, 0.4472], ["Hf", 0.0851, 0.5472, 0.6558], ["O", 0.9116, 0.7357, 0.433], ["O", 0.235, 0.149, 0.8629], ["Hf", 0.8237, 0.3744, 0.7323], ["O", 0.2075, 0.9528, 0.4338], ["O", 0.5271, 0.8351, 0.3287], ["O", 0.0709, 0.8946, 0.8529], ["O", 0.9413, 0.032, 0.8334], ["O", 0.7804, 0.7831, 0.5188], ["O", 0.9008, 0.2806, 0.5668], ["O", 0.2414, 0.9315, 0.7762], ["O", 0.9775, 0.2319, 0.4695], ["O", 0.4168, 0.8994, 0.4703], ["Hf", 0.1685, 0.6577, 0.5403], ["O", 0.9368, 0.9839, 0.4462], ["Hf", 0.6738, 0.5915, 0.5354], ["O", 0.1039, 0.2977, 0.8113], ["O", 0.2362, 0.6944, 0.6154], ["Hf", 0.8286, 0.4093, 0.559], ["Hf", 0.0804, 0.3089, 0.5403], ["O", 0.3941, 0.4296, 0.6339], ["Hf", 0.5082, 0.2629, 0.5563], ["O", 0.0696, 0.2118, 0.6102], ["Hf", 0.7696, 0.8582, 0.589], ["O", 0.7219, 0.1404, 0.6495], ["O", 0.4273, 0.365, 0.8245], ["O", 0.8462, 0.6893, 0.5918], ["O", 0.8197, 0.0252, 0.3652], ["Hf", 0.7573, 0.6075, 0.7735], ["O", 0.3242, 0.126, 0.5539], ["O", 0.5346, 0.6879, 0.736], ["O", 0.2688, 0.4122, 0.5075], ["O", 0.3966, 0.0394, 0.69], ["O", 0.4284, 0.4983, 0.4138], ["Hf", 0.2418, 0.2454, 0.8008], ["O", 0.2837, 0.797, 0.7066], ["Lu", 0.5987, 0.4713, 0.6542], ["Hf", 0.9841, 0.903, 0.7909], ["O", 0.0475, 0.8844, 0.7165], ["Hf", 0.1355, 0.0807, 0.4554], ["O", 0.8242, 0.0426, 0.5907], ["O", 0.2739, 0.8585, 0.5534], ["O", 0.9678, 0.9251, 0.5991], ["O", 0.2168, 0.171, 0.6585], ["O", 0.6308, 0.3541, 0.4181], ["O", 0.5315, 0.6515, 0.5024], ["Lu", 0.3895, 0.5353, 0.5695], ["O", 0.8736, 0.8779, 0.2976], ["Hf", 0.2231, 0.3455, 0.6649], ["O", 0.1097, 0.0866, 0.7615], ["Hf", 0.5269, 0.2908, 0.7875], ["O", 0.4248, 0.7052, 0.4226], ["O", 0.0046, 0.5475, 0.5816], ["O", 0.6325, 0.6053, 0.8218], ["Hf", 0.5077, 0.8131, 0.5013], ["Hf", 0.474, 0.3714, 0.4406], ["O", 0.8141, 0.2251, 0.4063], ["H", 0.9364, 0.9158, 0.2709], ["H", 0.488, 0.8306, 0.2954], ["H", 0.7162, 0.9795, 0.2113], ["H", 0.1509, 0.0524, 0.3523], ["H", 0.3751, 0.809, 0.8368], ["H", 0.0065, 0.0696, 0.8598], ["H", 0.7422, 0.9654, 0.8248], ["H", 0.4034, 0.9452, 0.8989]]}, "definitions": "The barrier for holes is the channel's valence edge less the insulator's, and that for electrons is the insulator's conduction edge less the channel's. By our own rule, the glass's valence edge passes over one filled level for every 20 anions, which in oxides usually puts it 0.2 to 0.7 eV under the highest, and with nitrogen can put it further. Its conduction edge passes over up to as many empty levels that are spread over fewer than ten atoms.", "run_times": ["r²SCAN and HSE06 on the channel in our DFT code, 2 runs (3 to 12 atoms): 17 to 235 s each on 16 vCPUs (AMD EPYC, Intel Xeon).", "melt, quench and vibrations of the glass with PET-MAD, 6 runs (106 atoms): 2,102 to 2,278 s each on 4 vCPUs (AMD EPYC).", "r²SCAN relaxation of the glass in our DFT code, 6 runs (106 atoms): 373 to 878 s each on 16 vCPUs (AMD EPYC, Intel Xeon).", "levels of the glass in our DFT code, once with HSE06 and twice with dielectric-dependent PBE0, 6 runs (106 atoms): 499 to 894 s each on 16 vCPUs (AMD EPYC, Intel Xeon).", "melt and quench of the film with PET-MAD, 16 runs (145 atoms): 1,358 to 2,782 s each on 4 vCPUs (AMD EPYC, Intel Xeon).", "relaxation of the sheet on the film with PET-MAD and D3, 16 runs (181 atoms): 408 to 820 s each on 4 vCPUs (AMD EPYC, Intel Xeon).", "r²SCAN+rVV10 relaxation of the stack in our DFT code, 16 runs (181 atoms): 124 to 483 s each on 16 vCPUs (AMD EPYC, Intel Xeon)."]}